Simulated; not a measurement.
{"series": "Ions by the loss of Cl from MCl4(NCMe), in the gas", "what_changes": "the central atom, M", "about": "These values are gathered from the members' own records, and the series may have further members that aren't given here. A pair of members is compared in the methods that have both. The methods disagree on it if two put it in opposite orders, each by more than any stated margin, and it's otherwise too close to tell if one is within that margin. Signs are counted likewise. A percentage is null where the mean size is within the margin. Agreement between methods doesn't show that they're right.", "quantities": [{"quantity": "the threshold at 0 K of dissociative attachment, with the electron on what is lost, in eV", "methods_and_checks": ["A threshold is the least energy that an electron has to bring for the parts at rest, with no barrier or resonance calculated, and a negative one means that the step gives out energy. Single points in PySCF, in a triple-zeta basis with diffuse functions (quadruple zeta for CCSD(T)), on ωB97X-D3(BJ) structures, with a shared spin–orbit shift and, unless the value is vertical, zero-point energy. A member may never have been made. Each ion has the lowest form that any start reached. Other isomers weren't searched for, and may lie lower. Thresholds of attachment aren't checked against measurements."], "members": [{"member": "e⁻ + TiCl4(NCMe) → TiCl3(NCMe) + Cl⁻", "note": "ωB97M-V is 0.40 eV from CCSD(T) for this value, so the main value is unsure. CCSD(T) is unsure, since its triples move it by 0.70 eV for this value.", "ωB97M-V": -0.69, "PBE0-D3(BJ)": -0.44, "r²SCAN-D4": -0.11, "B2GP-PLYP-D3(BJ)": -0.19, "CCSD(T)": -0.29}, {"member": "e⁻ + ZrCl4(NCMe) → ZrCl3(NCMe) + Cl⁻", "note": "ZrCl3(NCMe) has 1 further Zr–C contact at a bonding distance (2.30 Å).", "ωB97M-V": 0.93, "PBE0-D3(BJ)": 0.79, "r²SCAN-D4": 0.76, "B2GP-PLYP-D3(BJ)": 1.05, "CCSD(T)": 1.03}, {"member": "e⁻ + HfCl4(NCMe) → HfCl3(NCMe) + Cl⁻", "note": "HfCl3(NCMe) has 1 further Hf–C contact at a bonding distance (2.30 Å).", "ωB97M-V": 1.01, "PBE0-D3(BJ)": 0.87, "r²SCAN-D4": 0.84, "B2GP-PLYP-D3(BJ)": 1.14, "CCSD(T)": 1.12}, {"member": "e⁻ + MoCl4(NCMe) → MoCl3(NCMe) + Cl⁻", "note": "MoCl3(NCMe) has 1 further Mo–C contact at a bonding distance (1.99 Å). The methods disagree on the spin of MoCl3(NCMe): the quartet is lower in ωB97M-V, by up to 0.03 eV. The relaxed MoCl3(NCMe) is taken as the doublet in every method.", "ωB97M-V": -0.19, "PBE0-D3(BJ)": -0.26, "r²SCAN-D4": -0.3, "B2GP-PLYP-D3(BJ)": -0.24}, {"member": "e⁻ + SnCl4(NCMe) → SnCl3(NCMe) + Cl⁻", "ωB97M-V": -0.12, "PBE0-D3(BJ)": -0.15, "r²SCAN-D4": -0.2, "B2GP-PLYP-D3(BJ)": -0.1}], "agreement": {"margin": 0.05, "all methods": {"on_each_member's_sign": {"agree": 5, "disagree": 0}, "on_each_pair's_order": {"agree": 8, "disagree": 2}}, "PBE0-D3(BJ) against ωB97M-V": {"on_each_member's_sign": {"agree": 5, "disagree": 0}, "on_each_pair's_order": {"agree": 10, "disagree": 0}, "mean_difference": -0.026, "mean_absolute_difference_as_percent_of_the_mean_size": 21.4, "mean_absolute_difference_in_changes_between_members_as_percent_of_their_mean_size": 19.7}, "r²SCAN-D4 against ωB97M-V": {"on_each_member's_sign": {"agree": 5, "disagree": 0}, "on_each_pair's_order": {"agree": 8, "disagree": 2}, "mean_difference": 0.01, "mean_absolute_difference_as_percent_of_the_mean_size": 37.8, "mean_absolute_difference_in_changes_between_members_as_percent_of_their_mean_size": 35.2}, "B2GP-PLYP-D3(BJ) against ωB97M-V": {"on_each_member's_sign": {"agree": 5, "disagree": 0}, "on_each_pair's_order": {"agree": 9, "disagree": 0, "too_close_to_tell": 1}, "mean_difference": 0.144, "mean_absolute_difference_as_percent_of_the_mean_size": 27.9, "mean_absolute_difference_in_changes_between_members_as_percent_of_their_mean_size": 26.8}, "CCSD(T) against ωB97M-V": {"on_each_member's_sign": {"agree": 3, "disagree": 0}, "on_each_pair's_order": {"agree": 3, "disagree": 0}, "mean_difference": 0.203, "mean_absolute_difference_as_percent_of_the_mean_size": 23.2, "mean_absolute_difference_in_changes_between_members_as_percent_of_their_mean_size": 17.6}}}, {"quantity": "the threshold at 0 K of dissociative ionisation, in eV", "methods_and_checks": ["A threshold is the least energy that an electron has to bring for the parts at rest, with no barrier or resonance calculated, and a negative one means that the step gives out energy. Single points in PySCF, in a triple-zeta basis with diffuse functions (quadruple zeta for CCSD(T)), on ωB97X-D3(BJ) structures, with a shared spin–orbit shift and, unless the value is vertical, zero-point energy. A member may never have been made. Each ion has the lowest form that any start reached. Other isomers weren't searched for, and may lie lower. The check that follows covers only the members that are marked as within it. On 16 measured thresholds of dissociative ionisation (of halomethanes, three hydrides and three carbonyls), ωB97M-V is off by a mean of 0.25 eV (2.1%), which passes the limit of 3% that was set beforehand, as do its trends."], "members": [{"member": "e⁻ + TiCl4(NCMe) → TiCl3(NCMe)⁺ + Cl + 2 e⁻", "ωB97M-V": 10.18, "PBE0-D3(BJ)": 10.15, "r²SCAN-D4": 10.2, "B2GP-PLYP-D3(BJ)": 10.16, "CCSD(T)": 10.19}, {"member": "e⁻ + ZrCl4(NCMe) → ZrCl3(NCMe)⁺ + Cl + 2 e⁻", "ωB97M-V": 10.56, "PBE0-D3(BJ)": 10.47, "r²SCAN-D4": 10.52, "B2GP-PLYP-D3(BJ)": 10.56, "CCSD(T)": 10.59}, {"member": "e⁻ + HfCl4(NCMe) → HfCl3(NCMe)⁺ + Cl + 2 e⁻", "ωB97M-V": 10.57, "PBE0-D3(BJ)": 10.48, "r²SCAN-D4": 10.53, "B2GP-PLYP-D3(BJ)": 10.58, "CCSD(T)": 10.61}, {"member": "e⁻ + MoCl4(NCMe) → MoCl3(NCMe)⁺ + Cl + 2 e⁻", "ωB97M-V": 10.39, "PBE0-D3(BJ)": 10.3, "r²SCAN-D4": 10.32, "B2GP-PLYP-D3(BJ)": 10.38}, {"member": "e⁻ + SnCl4(NCMe) → SnCl3(NCMe)⁺ + Cl + 2 e⁻", "ωB97M-V": 10.16, "PBE0-D3(BJ)": 10.09, "r²SCAN-D4": 10.15, "B2GP-PLYP-D3(BJ)": 10.1}], "agreement": {"margin": 0.05, "all methods": {"on_each_member's_sign": {"agree": 5, "disagree": 0}, "on_each_pair's_order": {"agree": 8, "disagree": 0, "too_close_to_tell": 2}}, "PBE0-D3(BJ) against ωB97M-V": {"on_each_member's_sign": {"agree": 5, "disagree": 0}, "on_each_pair's_order": {"agree": 8, "disagree": 0, "too_close_to_tell": 2}, "mean_difference": -0.074, "mean_absolute_difference_as_percent_of_the_mean_size": 0.7, "mean_absolute_difference_in_changes_between_members_as_percent_of_their_mean_size": 11.7}, "r²SCAN-D4 against ωB97M-V": {"on_each_member's_sign": {"agree": 5, "disagree": 0}, "on_each_pair's_order": {"agree": 8, "disagree": 0, "too_close_to_tell": 2}, "mean_difference": -0.028, "mean_absolute_difference_as_percent_of_the_mean_size": 0.3, "mean_absolute_difference_in_changes_between_members_as_percent_of_their_mean_size": 17.5}, "B2GP-PLYP-D3(BJ) against ωB97M-V": {"on_each_member's_sign": {"agree": 5, "disagree": 0}, "on_each_pair's_order": {"agree": 8, "disagree": 0, "too_close_to_tell": 2}, "mean_difference": -0.016, "mean_absolute_difference_as_percent_of_the_mean_size": 0.2, "mean_absolute_difference_in_changes_between_members_as_percent_of_their_mean_size": 13.3}, "CCSD(T) against ωB97M-V": {"on_each_member's_sign": {"agree": 3, "disagree": 0}, "on_each_pair's_order": {"agree": 2, "disagree": 0, "too_close_to_tell": 1}, "mean_difference": 0.0267, "mean_absolute_difference_as_percent_of_the_mean_size": 0.3, "mean_absolute_difference_in_changes_between_members_as_percent_of_their_mean_size": 7.7}}}, {"quantity": "the threshold at 0 K of dissociative attachment, with the electron on what remains, in eV", "methods_and_checks": ["A threshold is the least energy that an electron has to bring for the parts at rest, with no barrier or resonance calculated, and a negative one means that the step gives out energy. Single points in PySCF, in a triple-zeta basis with diffuse functions (quadruple zeta for CCSD(T)), on ωB97X-D3(BJ) structures, with a shared spin–orbit shift and, unless the value is vertical, zero-point energy. A member may never have been made. Each ion has the lowest form that any start reached. Other isomers weren't searched for, and may lie lower. Thresholds of attachment aren't checked against measurements."], "members": [{"member": "e⁻ + TiCl4(NCMe) → TiCl3(NCMe)⁻ (rearranged) + Cl", "note": "TiCl3(NCMe)⁻ has 1 new Ti–C contact at a bonding distance (1.96 Å). So this value isn't comparable with an intact ion's.", "ωB97M-V": 0.69, "PBE0-D3(BJ)": 0.77, "r²SCAN-D4": 0.97, "B2GP-PLYP-D3(BJ)": 0.88, "CCSD(T)": 0.72}, {"member": "e⁻ + ZrCl4(NCMe) → ZrCl3(NCMe)⁻ (rearranged) + Cl", "note": "ZrCl3(NCMe)⁻ has 1 stretched or broken C–C bond (3.78 Å) and 1 new Zr–C contact at a bonding distance (2.22 Å). So this value isn't comparable with an intact ion's. That form came from a start with a ligand already split, which anions with most other ligands didn't have.", "ωB97M-V": 1.43, "PBE0-D3(BJ)": 1.67, "r²SCAN-D4": 1.66, "B2GP-PLYP-D3(BJ)": 1.57, "CCSD(T)": 1.45}, {"member": "e⁻ + HfCl4(NCMe) → HfCl3(NCMe)⁻ (rearranged) + Cl", "note": "HfCl3(NCMe)⁻ has 1 stretched or broken C–C bond (3.83 Å) and 1 new Hf–C contact at a bonding distance (2.22 Å). So this value isn't comparable with an intact ion's. That form came from a start with a ligand already split, which anions with most other ligands didn't have.", "ωB97M-V": 1.34, "PBE0-D3(BJ)": 1.58, "r²SCAN-D4": 1.57, "B2GP-PLYP-D3(BJ)": 1.48, "CCSD(T)": 1.37}, {"member": "e⁻ + MoCl4(NCMe) → MoCl3(NCMe)⁻ (rearranged) + Cl", "note": "MoCl3(NCMe)⁻ has 1 stretched or broken Mo–N bond (3.30 Å), 1 stretched or broken C–C bond (2.86 Å) and 1 new Mo–C contact at a bonding distance (2.08 Å). So this value isn't comparable with an intact ion's. That form came from a start with a ligand already split, which anions with most other ligands didn't have.", "ωB97M-V": 0.62, "PBE0-D3(BJ)": 0.82, "r²SCAN-D4": 0.85, "B2GP-PLYP-D3(BJ)": 0.73}, {"member": "e⁻ + SnCl4(NCMe) → SnCl3(NCMe)⁻ (as loosely held pieces) + Cl", "note": "SnCl3(NCMe)⁻ has 1 stretched or broken Sn–N bond (6.88 Å). Without the long bond, its pieces are SnCl3 (Hirshfeld charge -0.86) and C2H3N (Hirshfeld charge -0.13). So this value isn't comparable with an intact ion's.", "ωB97M-V": -0.78, "PBE0-D3(BJ)": -0.79, "r²SCAN-D4": -0.74, "B2GP-PLYP-D3(BJ)": -0.87}], "agreement": {"margin": 0.05, "all methods": {"on_each_member's_sign": {"agree": 5, "disagree": 0}, "on_each_pair's_order": {"agree": 9, "disagree": 0, "too_close_to_tell": 1}}, "PBE0-D3(BJ) against ωB97M-V": {"on_each_member's_sign": {"agree": 5, "disagree": 0}, "on_each_pair's_order": {"agree": 9, "disagree": 0, "too_close_to_tell": 1}, "mean_difference": 0.15, "mean_absolute_difference_as_percent_of_the_mean_size": 15.8, "mean_absolute_difference_in_changes_between_members_as_percent_of_their_mean_size": 12.8}, "r²SCAN-D4 against ωB97M-V": {"on_each_member's_sign": {"agree": 5, "disagree": 0}, "on_each_pair's_order": {"agree": 10, "disagree": 0}, "mean_difference": 0.202, "mean_absolute_difference_as_percent_of_the_mean_size": 20.8, "mean_absolute_difference_in_changes_between_members_as_percent_of_their_mean_size": 9.3}, "B2GP-PLYP-D3(BJ) against ωB97M-V": {"on_each_member's_sign": {"agree": 5, "disagree": 0}, "on_each_pair's_order": {"agree": 10, "disagree": 0}, "mean_difference": 0.098, "mean_absolute_difference_as_percent_of_the_mean_size": 13.8, "mean_absolute_difference_in_changes_between_members_as_percent_of_their_mean_size": 11.5}, "CCSD(T) against ωB97M-V": {"on_each_member's_sign": {"agree": 3, "disagree": 0}, "on_each_pair's_order": {"agree": 3, "disagree": 0}, "mean_difference": 0.0267, "mean_absolute_difference_as_percent_of_the_mean_size": 2.3, "mean_absolute_difference_in_changes_between_members_as_percent_of_their_mean_size": 1.4}}}]}